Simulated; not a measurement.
{"formula": "GaAsO4", "space_group": "P3_121", "property": "point defect", "of": {"defect": "interstitial As"}, "method": {"name": "r²SCAN supercell at one k-point, searched from several starting structures in PBEsol, corrected for its size, and set against HSE06's band edges", "program": "VASP 6.6.1, with our DFT code for the band edges and the permittivity, and pydefect 0.10.1 for the correction", "known_error": "This sort of defect wasn't checked systematically, but donors' levels deeper than 0.1 eV were 0.4 eV from measured ones on average, and anion vacancies' 0.6 eV; formation energies were 0.5 eV off for Schottky and Frenkel pairs, nearly all in halides, and a like calculation of neutral oxygen vacancies was 0.8 eV off."}, "notes": ["Charges from +3 to +1 were calculated, in a supercell of 72 atoms whose images lie 10.0 Å apart. There, at one mean-value k-point, away from Γ, VASP relaxed twelve defect structures with PBEsol, and then, with r²SCAN, the best at each charge that the defect held. A relaxation stops, often at its first step in the second functional, once it is predicted to gain under 4 meV more in the first or 8 meV in the second, and that gain is counted. One that runs out of steps may have up to 50 meV left. The size correction (after Kumagai and Oba) uses a static permittivity of 5.9 to 6.0 by axis.", "The remaining notes are on the crystal's structure and ground state.", "The gap in r²SCAN is typically 20 to 30% too narrow, by our tests."], "caution": "Some of these results are doubtful; see the notes after them.", "values": {"host_band_gap_eV": 5.41, "stable_charges": [3, 2, 1, 0], "further_charges_may_be_stable": true, "transition_levels": [{"charges": "+3/+2", "above_valence_band_eV": 2.79, "below_conduction_band_eV": 2.62}, {"charges": "+2/+1", "above_valence_band_eV": 3.25, "below_conduction_band_eV": 2.16}, {"charges": "+1/0", "above_valence_band_eV": 5.25, "below_conduction_band_eV": 0.16, "kind": "shallow donor"}], "formation_energy_with_fermi_level_at_valence_band_top_eV": {"+3": -4.83, "+2": -2.04, "+1": 1.21, "0": 6.46}, "formation_energy_with_fermi_level_in_mid_gap_eV": 3.28, "growth_for_these_energies": {"favours_the_defect": "most", "chemical_potentials_from_elements_at_0_K_eV": {"As": -0.89}, "in_equilibrium_with": ["solid As₂O₃ from the Materials Project", "solid Ga₂O₃ from the Materials Project"]}, "opposite_growth": {"chemical_potentials_from_elements_at_0_K_eV": {"As": -1.93}, "in_equilibrium_with": ["O₂ gas at 1000 K and 1 bar", "solid Ga₂O₃ from the Materials Project"], "adds_to_formation_energy_eV": 1.04}, "unpaired_electrons": {"+3": 0, "+2": 1, "+1": 0}, "capture_of_a_carrier": {"charge_before": 2, "captures": "hole", "zero_phonon_line_eV": 2.79, "relaxation_energy_eV": 1.95, "mean_phonon_energy_meV": 48, "huang_rhys_factor": 40.6, "classical_barrier_to_nonradiative_capture_eV": 0.09, "emission_peak_if_radiative_eV": null, "emission_width_at_300_K_eV": null}}, "structure": {"cell": {"a": 4.999, "c": 11.439}, "sites": [["Ga", "3a", 0.451, 0, "1/3"], ["As", "3b", 0.4491, 0, "5/6"], ["O", "6c", 0.0801, 0.6825, 0.2836], ["O", "6c", 0.1014, 0.7044, 0.7949]], "relaxed_in": "r²SCAN", "starting_structure": "a measured one from the Crystallography Open Database"}, "ground_state": {"method": "r²SCAN", "program": "our DFT code", "energy_above_hull_meV_per_atom": 0, "magnetic_order": "none"}, "notes_on_the_results": {"notes": ["Aligned by the mean electrostatic potential, HSE06's valence-band top lies 0.84 eV below r²SCAN's, and its conduction-band bottom 0.45 eV above r²SCAN's, whose gap is 4.11 eV with the supercell's settings. Unless it is said below, a deep level stays put while those edges move, so its depth changes by that edge's shift.", "The level (+1/0) is shallow: no supercell had that charge, and a hydrogen-like model with a calculated band mass of 0.43 free-electron masses binds it by roughly 0.16 eV.", "At a charge of +3, it has 4 O at 1.82 to 2.14 Å, and one Ga atom has moved 1.5 Å away from it. At a charge of +2, with one unpaired electron and 84% of the atoms' spin on two O and one As, it has 3 O at 1.82 to 1.99 Å, and one Ga atom has moved 1.8 Å away from it. At a charge of +1, it has 2 O at 1.70 to 2.06 Å, and one Ga atom has moved 1.9 Å away from it.", "From its element at 0 K, whatever else that would form, it costs 0.89 eV less.", "At a charge of +2 the defect can capture a hole from the valence-band top, which frees 2.79 eV. The atoms then move, by 7.5 amu^½ Å in mass-weighted distance, and give 1.95 eV to phonons, so the emission peaks at 0.84 eV. Of that relaxation, 0.15 eV is the correction for the cell's size, mostly for the ions' polarisation beyond it. The motion and its forces are only those within the cell. By the forces that set off that motion, the phonons' mean energy is 48 meV, and so the Huang–Rhys factor is 41. That makes the band 0.72 eV wide at half its height in the cold, and 0.84 eV at 300 K. The two states' parabolas cross 0.09 eV up, which is the classical barrier to capture without light. Any error in HSE06's gap passes into these energies. Stiff modes rule the phonons' mean energy, so the Huang–Rhys factor is a lower bound. By these energies so much of what the capture frees goes to phonons that it would hardly give light, so its peak and width are only for information. The hole is taken from its band's edge, though by this method it first traps itself in this crystal, by 0.88 eV, which would lower the zero-phonon line by as much. In our tests in GaN, this method's emission peaks were 0.15 to 0.9 eV too low.", "No run was made at a charge of 0, so a deeper state there isn't ruled out. No run was made at a negative charge, since the search stops where PBEsol shows no level of the defect's own for more electrons, so such a state isn't ruled out. The search stops at a charge of +3, though the defect has more electrons to lose. So a level may be missing, and the formation energy too high where the Fermi level is low. No search was made for a distortion that traps its electron on the host's atoms, and one so light is taken to stay free.", "O₂ is taken as no richer than at 1000 K and 1 bar, and all else is at 0 K. With the Fermi level less than 1.61 eV above the valence-band top its energy is below zero, so it would form until it had pushed the Fermi level back.", "The size correction reaches 3.1 eV, so the energy at a charge of +3 and +2 is less sure. Each charge's spin was chosen in PBEsol, at a k-point that splits degenerate levels, so a higher one may be the true one. Only its likeliest places were calculated, so a lower one may have been missed. Only the nearest neighbours are listed, so longer bonds may be left out. HSE06 often makes so wide a gap too narrow, by a few tenths of an eV or, in the widest, by over 2 eV, so levels may lie further from one edge or both than is given, and one just inside the true gap may be missed. The edges' error also passes into the formation energies of charged states, and of those with a shallow or localised carrier."]}, "run_times": {"this_property": ["Our DFT code, r²SCAN single point (18 atoms, 50 k-points): 8 s on 4 vCPUs (AMD EPYC 9R45).", "Our DFT code, HSE06 single point (18 atoms, 36 k-points): 29 s on 16 vCPUs (AMD EPYC).", "Our DFT code, r²SCAN single point with band energies (18 atoms, 72 k-points, bands at 4 k-points): 12 s on 4 vCPUs (Intel Xeon 6975P-C).", "Our DFT code, r²SCAN DFPT Γ-point phonons, permittivity and Born charges with their ground state (18 atoms, 50 k-points, further k-points of its own for the field's response): 1.8 min on 4 vCPUs (Intel Xeon 6975P-C).", "pydefect, finite-size charge corrections, 17 runs: 2 to 3 s each on 4 vCPUs, summing to 35 s.", "Its runs, timed or not, include those on the perfect crystal, and any on an element, but not those behind its hull of competing phases."]}}